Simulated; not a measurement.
{"formula": "Hg3VO2F6", "space_group": "C2/m", "property": "magnetic ordering temperature, exchange couplings and magnons", "method": {"name": "r²SCAN+U+rVV10 (U = 1 eV on V) fit to collinear orders' energies, with a classical Monte Carlo", "program": "Our DFT code and UppASD 6.0.2", "known_error": "On oxides and fluorides with a U it was mostly too low, and came within a quarter of the measured ordering temperature for 7 of 9 in our first test but only 1 of 11 in a second, where it gave 0.1 to 2 times the measured one, and it was far too high for a ferromagnetic iodide."}, "notes": ["These values belong to the calculated collinear order, which may well not be the real one, and another order would have others.", "The couplings are from the energies of collinear orders, with the relaxed crystal held. 10 runs were made, in cells of up to 24 atoms. The k-meshes have 24 to 32 points.", "The model leaves out anisotropy, which can hold a collinear order against a small gain.", "The Curie–Weiss temperature is much rougher than an ordering temperature, and can have the wrong sign where couplings compete.", "A coupling's neighbours are the number of such pairs that an atom of its first site has, on average.", "With the same couplings, quantum spins S would have mean-field and Curie–Weiss temperatures (S + 1)/S times as large as these classical ones.", "With a U the couplings and magnons may still be too strong. Classical spins order too low, which can hide that in the temperature.", "The values leave out spin–orbit coupling.", "The remaining notes are on the crystal's structure and ground state.", "In our tests on five chlorides and bromides, the gap in r²SCAN with a U was up to 1.5 eV too narrow. We have tested no fluoride, whose gap may be several eV too narrow.", "r²SCAN+U+rVV10 can choose the wrong magnetic order, or give one to a crystal that really has none.", "A U can give moments to a compound with one d electron that really has none, as it does the metal SrVO₃, and VO₂, whose ions really pair.", "With a U, an order of the d orbitals can distort a crystal far more than it really does."], "caution": "Some of these results are doubtful; see the notes after them.", "structure": {"cell": {"a": 8.571, "b": 7.224, "c": 5.583, "beta": 102.94}, "sites": [["Hg", "2a", 0, 0, 0], ["Hg", "4f", 0.25, 0.25, 0.5], ["V", "2b", 0, 0.5, 0], ["O", "4i", 0.164, 0, 0.3365], ["F", "4i", 0.2825, 0, 0.853], ["F", "8j", 0.0356, 0.319, 0.7879]], "relaxed_in": "r²SCAN+U+rVV10 (U = 1 eV on V)", "starting_structure": "a calculated one, made by putting other elements into a structure from the Materials Project or the Crystallography Open Database and relaxing it with the learned potential PET-OMat"}, "values": {"curie_temperature_K": null, "mean_field_temperature_K": null, "curie_weiss_temperature_K": 0.95, "model_keeps_the_order": false, "magnon_bandwidth_meV": null, "mean_spins_with_what_they_induce_μB": {"V": 1.0}, "chief_couplings": [{"pair": "V–V", "distance_Å": 5.58, "neighbours": 2, "J_meV": -0.05}, {"pair": "V–V", "distance_Å": 5.6, "neighbours": 4, "J_meV": 0.02}, {"pair": "V–V", "distance_Å": 7.2, "neighbours": 4, "J_meV": 0.07}, {"pair": "V–V", "distance_Å": 7.22, "neighbours": 2, "J_meV": 0.02}, {"pair": "V–V", "distance_Å": 9.12, "neighbours": 2, "J_meV": -0.02}]}, "ground_state": {"method": "r²SCAN+U+rVV10", "program": "our DFT code", "energy_above_hull_meV_per_atom": 0, "magnetic_order": "ferromagnetic", "kind_of_order_is_decided_in_this_method": false}, "repeats": [{"of": "a fit to the energies of spin orders", "report": ["Where the record gives no value, any figure that this repeat has for it isn't a value either.", "Exchange couplings from the energies of collinear orders, by VASP with r²SCAN+U+rVV10, with the relaxed crystal held. 10 runs were made, in cells of up to 24 atoms. The k-meshes have 16 to 18 points.", "They are fitted to E = −Σ J e·e over pairs of unit vectors, so a positive J favours parallel spins. There are 5 couplings, out to 9.1 Å, which take in those of longer bonds. The fit has no separate term for 3 bonds within that reach, the shortest at 8.56 Å, so their couplings are either missing or taken in by others. They have as many terms as there are energies, so nothing tests the fit. The spins are V 1.0 μB, by the orders' net moments. One of the orders lies 0.16 meV per spin below the ground state's own.", "The chief couplings in meV, each with the first atom's number of such neighbours: V–V −0.05 (2 at 5.58 Å), +0.01 (4 at 5.60 Å), +0.07 (4 at 7.20 Å), +0.02 (2 at 7.22 Å), −0.05 (2 at 9.12 Å).", "All of one atom's couplings add up to: V +0.15 meV.", "Cooled in UppASD, the model ends in another collinear order, 0.16 meV per spin below this order. That gain is 68.3% of the cooled state's energy. In that state the V–V pairs at 5.58 Å that are parallel in this order have a mean cosine of −1.00, and the V–V pairs at 9.12 Å that are parallel in this order have a mean cosine of −1.00.", "In a classical Monte Carlo (UppASD) the cooled state orders at 1.4 K, against 1.8 K in mean field. Since that state isn't the ground state's order, neither figure counts as a value. The Curie–Weiss temperature is +0.57 K for these classical spins, and would be (S + 1)/S times that for quantum spins S with the same magnons."], "run_times": {"this_calculation": ["UppASD, classical Heisenberg Monte Carlo temperature scan with the model's ground state (1 spin and 7 couplings per cell, supercells of some thousands of spins): 30 s on 16 vCPUs (AMD EPYC)."]}}], "notes_on_the_results": {"notes": ["They are fitted to E = −Σ J e·e over pairs of unit vectors, so a positive J favours parallel spins. There are 5 couplings, out to 9.1 Å, which take in those of longer bonds. The fit has no separate term for 3 bonds within that reach, the shortest at 8.56 Å, so their couplings are either missing or taken in by others. They have as many terms as there are energies, so nothing tests the fit. One of the orders lies 0.08 meV per spin below the calculated order.", "All of one atom's couplings add up to: V +0.24 meV.", "Cooled in UppASD, the model ends in another collinear order, 0.08 meV per spin below this order. That gain is 38.7% of the cooled state's energy. In that state the V–V pairs at 5.58 Å that are parallel in this order have a mean cosine of −1.00, and the V–V pairs at 5.60 Å that are parallel in this order have a mean cosine of −1.00.", "In a classical Monte Carlo (UppASD) the cooled state orders at 1.1 K, against 1.5 K in mean field. Since that state isn't the collinear order that was calculated, neither of its temperatures is given as a value.", "The remaining notes are on the crystal's structure and ground state.", "The crystal's structure is within 0.1 Å of space group R-3m.", "The crystal's relaxation began in space group R-3m with 12 atoms in the primitive cell, and didn't keep that symmetry.", "The magnetic order is undecided, since the lowest states are too close to rank with confidence.", "The gap depends on the order: in r²SCAN+U+rVV10 and on the same k-points, another state, with opposed spins and no net moment, has a gap that is 0.08 eV wider."]}, "run_times": {"this_property": ["Our DFT code, r²SCAN+U+rVV10 single point, 10 runs (24 atoms, spin-polarised): from 6 s to 29 s (both of those: 24 k-points) on 16 vCPUs, summing to 3.1 min.", "UppASD, classical Heisenberg Monte Carlo temperature scan with the model's ground state (1 spin and 7 couplings per cell, supercells of some thousands of spins): 41 s on 16 vCPUs (AMD EPYC).", "Together these used 61 vCPU-minutes."]}}